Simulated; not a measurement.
{"formula": "La3GaN", "space_group": "Cmcm", "property": "magnetic ground state among collinear orders", "method": {"name": "r²SCAN+rVV10", "program": "dft", "known_error": "On metals with no moment on V to Ni or in an f shell in our tests, it told rightly whether a magnet has a net moment or is an antiferromagnet in 4 of 7, gave moments to 7 of 18 that have no magnetic order, and made weak magnets' moments several times too large. Its competing phases and elements may have used any of our builds. Put on one zero, their energies agreed within 0.13 meV per atom in nine of ten, but about one magnetic run in fifty ended in another state."}, "notes": ["The moments are spins alone, and a site's is that within a sphere whose radius is about 0.4 of its atom's shortest bond.", "A label such as La1 counts that element's sites, in the structure's order."], "caution": "Some of these results are doubtful; see the notes after them.", "values": {"magnetic_order": "antiferromagnetic", "kind_of_order_is_decided_in_this_method": true, "net_moment_μB_per_formula_unit": 0.0, "site_moments_μB": {"La1": [0.01, -0.01], "La2": [0.05, -0.05], "Ga": [0.01, -0.01]}, "list_of_orders": [{"order": "the ground state's order (spins opposed in all of the La2–La2 pairs at 3.79 Å, half at 3.90 Å, none at 4.16 Å, all at 5.12 Å and all at 5.62 Å)", "energy_meV_per_magnetic_atom": -11.5}, {"order": "spins opposed in all of the La2–La2 pairs at 3.79 Å, half at 3.90 Å and all at 5.12 Å", "energy_meV_per_magnetic_atom": -8.3}, {"order": "spins opposed in none of the La2–La2 pairs at 3.79 Å, all at 3.90 Å and none at 5.12 Å", "energy_meV_per_magnetic_atom": -0.6}, {"order": "parallel spins", "energy_meV_per_magnetic_atom": 0}]}, "structure": {"cell": {"a": 3.787, "b": 13.128, "c": 10.255}, "sites": [["La", "4c", 0, 0.0529, 0.25], ["La", "8f", 0, 0.3744, 0.0474], ["Ga", "4c", 0, 0.7488, 0.25], ["N", "4a", 0, 0, 0]], "relaxed_in": "r²SCAN+rVV10", "starting_structure": "a calculated one from the Alexandria database"}, "ground_state": {"method": "r²SCAN+rVV10", "program": "dft", "energy_above_hull_meV_per_atom": 52}, "notes_on_the_results": {"notes": ["By their coarse meshes of k-points, the list's energies can be several meV off.", "The crystal lies 52 meV per atom above another structure of this formula, one built by analogy with a form of La₃ZnN, in space group Imma.", "Spins are parallel out to 3.44 Å, and opposed in all of the La2–La2 pairs at 3.79 Å and in half at 3.90 Å. The pairs that N bridges at over 140° are La–N–La at 5.12 Å (180°), all opposed. Each spin is spread over several atoms or lies between them. The spin density's absolute value adds up to 0.85 μB per formula unit, and the moments within atomic spheres, without their signs, to 0.11. The state that counts as parallel spins has a net moment of 0.74 μB per formula unit, though part of that state's own spin density is opposed, so that its absolute value adds up to 1.01. DFT often gives a metal weak moments that the real one lacks, so this one's may not be real.", "This is the lowest state found from 15 collinear starts. The list's distances and energies, per magnetic atom, are from rougher runs with fewer k-points, on the structure relaxed from parallel spins. With the full k-points, and relaxed only where that promised a gain, this state lies 12.0 meV per magnetic atom below parallel spins. Relaxing this order promised next to no gain, so its structure is the one to which the parallel start relaxed. Most of the moment lies outside the spheres of the atoms that count as magnetic, so these energies aren't couplings between those atoms' spins. The list leaves out the starts that lost their opposed spins, or that were compared only on other k-points, and some higher states. The atoms that count as magnetic here are 2/3 of the La."]}}